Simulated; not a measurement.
{"formula": "CuRuTaO6", "space_group": "P4_2nm", "property": "relaxed structure and formation energy", "method": {"name": "r²SCAN", "program": "dft", "known_error": "On oxides and halides in our tests, it missed measured formation enthalpies by 0.07 eV per atom and volumes by 1% on average. Its competing phases and elements may have used any of our builds. Put on one zero, their energies agreed within 0.13 meV per atom in nine of ten, but about one magnetic run in fifty ended in another state."}, "notes": ["A learned potential took the relaxation's first steps, and DFT finished it. No distortion of lower symmetry was looked for, except any that an order of spins or orbitals brings, so the crystal may be unstable against one.", "The values with spin–orbit coupling rest on a further run, with no atom moved and the spins started along c. All the others leave it out.", "The hull is built from a list of measured and predicted phases of these elements, in the same method. Most of those were relaxed by a learned potential and then loosely by DFT, which in a few left the potential's cell as it was.", "In our tests the cohesive energies of 22 transition metals missed by 0.4 eV per atom on average, and a compound carries its elements' errors in proportion.", "A label such as O1 counts that element's sites, in the structure's order.", "The formation energy is relative to fcc Cu, hcp Ru, bcc Ta and O₂ molecules.", "Our list of phases has no other structure of this formula, so none was compared.", "r²SCAN binds monovalent Cu in oxides too weakly against divalent Cu and the metal, by about 0.1 eV for each Cu atom in our test against measurement. So it makes Cu₂O unstable against CuO and Cu, though the real one is stable.", "Its gap is called direct or indirect in the zone of the magnetic cell, which is twice as large as the crystal's primitive cell and folds its bands.", "The magnetic orders were compared without spin–orbit coupling, which is strong on Ru, and can change which is lowest.", "r²SCAN can choose the wrong magnetic order, or give one to a crystal that really has none."], "caution": "Some of these results are doubtful; see the notes after them.", "structure": {"cell": {"a": 4.665, "c": 8.996}, "sites": [["Cu", "2a", 0, 0, 0], ["Ru", "2a", 0, 0, 0.3338], ["Ta", "2a", 0, 0, 0.6675], ["O", "4c", 0.1909, 0.1909, 0.4984], ["O", "4c", 0.1968, 0.1968, 0.1704], ["O", "4c", 0.2045, 0.2045, 0.8273]], "relaxed_in": "r²SCAN", "before_relaxation": {"source": "a calculated one from the Alexandria database", "space_group": "P4_2nm", "cell": {"a": 4.67, "c": 9.201}, "sites": [["Cu", "2a", 0, 0, 0], ["Ru", "2a", 0, 0, 0.3382], ["Ta", "2a", 0, 0, 0.6655], ["O", "4c", 0.1991, 0.1991, 0.504], ["O", "4c", 0.2007, 0.2007, 0.1804], ["O", "4c", 0.2093, 0.2093, 0.8271]]}}, "values": {"formation_energy_eV_per_atom": -1.746, "energy_above_hull_meV_per_atom": 42, "cohesive_energy_eV_per_atom": 5.66, "band_gap_eV": 0.16, "gap_is_direct": false, "least_direct_gap_eV": 0.19, "density_g_per_cm3": 7.49, "volume_Å3_per_atom": 10.87, "magnetic_order": "antiferromagnetic", "kind_of_order_is_decided_in_this_method": true, "net_moment_μB_per_formula_unit": 0.0, "formation_energy_with_spin_orbit_eV_per_atom": -1.745, "band_gap_with_spin_orbit_eV": 0.13, "dimensions_of_bonding": 3, "is_polar": true, "nearest_neighbours_Å": {"Ru–O": 1.94, "Ta–O": 1.97, "Cu–O": 2.01}, "neighbours": {"Cu": "6 O (2 at 2.01, 2 at 2.04 and 2 at 2.06 Å) [CuO₆ octahedron, angles 81 to 99°]", "Ru": "6 O (2 at 1.94, 2 at 1.95 and 2 at 1.96 Å) [RuO₆ octahedron, angles 81 to 98°]", "Ta": "6 O (4 at 1.97 and 2 at 2.00 Å) [TaO₆ octahedron, angles 79 to 97°]", "O1": "1 Ru at 1.94 Å, 1 Ta at 1.97 Å and 1 Cu at 2.04 Å", "O2": "1 Ru at 1.96 Å, 1 Ta at 2.00 Å and 1 Cu at 2.01 Å", "O3": "1 Ru at 1.95 Å, 1 Ta at 1.97 Å and 1 Cu at 2.06 Å"}, "shortest_distances_of_other_pairs_Å": {"Cu–Ta": 2.99, "Ru–Ta": 3.0, "Cu–Ru": 3.0}, "lowest_mixture_of_other_formulas": [{"formula": "CuRu2O6", "space_group": "P4_2/mnm", "share_of_atoms": 0.5, "formation_energy_eV_per_atom": -1.001, "structure_is_by_analogy": true}, {"formula": "Ta2O5", "space_group": "C2/c", "share_of_atoms": 0.389, "formation_energy_eV_per_atom": -3.09, "structure_is_by_analogy": true}, {"formula": "CuO", "space_group": "C2/c", "share_of_atoms": 0.111, "formation_energy_eV_per_atom": -0.771, "structure_is_from": "the Materials Project"}], "energy_above_that_mixture_meV_per_atom": 42}, "notes_on_the_results": {"notes": ["Through its 6 O, Cu shares edges with 1 Ru and 1 Ta, and corners with 4 Ru and 4 Ta. Through its 6 O, Ru shares edges with 1 Cu and 1 Ta, and corners with 4 Cu and 4 Ta. Through its 6 O, Ta shares edges with 1 Cu and 1 Ru, and corners with 4 Cu and 4 Ru.", "Spin–orbit coupling changes the gap by at most a third, and on average narrows the direct gaps by under a third of the least one, so the bands are taken not to be inverted by it. Its band edges weren't searched for again with spin–orbit coupling, so its gap with that may be too wide.", "Without a U, the gap in r²SCAN of a compound with moments on an open d shell can be several times too narrow."]}, "run_times": {"relaxation_and_ground_state": ["The learned potential PET-MAD, first guess at the structure, which DFT may not use (18 atoms): 13 s on 4 vCPUs (AMD EPYC).", "r²SCAN single point, 5 runs (18 atoms): from 12 s (150 k-points, light settings) to 30 s (150 k-points, spin-polarised, light settings) on 4 vCPUs (AMD EPYC), summing to 2.1 min.", "r²SCAN single point, 18 runs (spin-polarised): from 12 s (18 atoms, 150 k-points, light settings) to 53 s (36 atoms, 128 k-points) on 16 vCPUs (AMD EPYC), summing to 8.2 min.", "r²SCAN relaxation, 9 runs (spin-polarised): from 33 s (36 atoms, 75 k-points, 7 steps) to 1.7 min (36 atoms, 60 k-points, 10 steps) on 16 vCPUs (AMD EPYC), summing to 8.2 min.", "r²SCAN single point with band energies, 5 runs (36 atoms, spin-polarised): from 24 s (32 k-points, bands at 13 k-points) to 59 s (128 k-points, bands at 53 k-points) on 16 vCPUs (AMD EPYC), summing to 3.5 min.", "r²SCAN+SOC single point with band energies (36 atoms, 32 k-points, bands at 13 k-points): 49 s on 16 vCPUs (AMD EPYC).", "Together these used 5.7 vCPU-hours."]}}